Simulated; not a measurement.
{"formula": "NaRhZrO4", "space_group": "Imma", "property": "point defect", "of": {"defect": "interstitial Zr"}, "method": {"name": "r²SCAN supercell at one k-point, searched from several starting structures in PBEsol, relaxed in VASP, given its energies by single points in our DFT code, corrected for its size, and set against HSE06's band edges", "program": "VASP 6.6.1 for the supercells' structures, with our DFT code for their energies, our DFT code for the band edges and the permittivity, and pydefect 0.10.1 for the correction", "known_error": "This sort of defect wasn't checked systematically, but donors' levels deeper than 0.1 eV were 0.4 eV from measured ones on average, and anion vacancies' 0.6 eV; formation energies were 0.5 eV off for Schottky and Frenkel pairs, nearly all in halides, and a like calculation of neutral oxygen vacancies was 0.8 eV off. All those tests but the oxygen vacancies' had VASP's energies for the supercells, and not our DFT code's. The cells weren't relaxed again in our DFT code, which would usually change the energies only slightly. A capture's relaxation and emission peak are more sensitive to that."}, "notes": ["Charges from +4 to +2 were calculated, in a supercell of 84 atoms whose images lie 10.7 Å apart. There, at one mean-value k-point, away from Γ, VASP relaxed eight defect structures with PBEsol, and then, with r²SCAN, the best at each charge that the defect held. A relaxation stops, often at its first step in the second functional, once it is predicted to gain under 4 meV more in the first or 8 meV in the second, and that gain is counted. One that runs out of steps may have up to 50 meV left. The size correction (after Kumagai and Oba) uses a static permittivity of 17 to 20 by axis.", "The remaining notes are on the crystal's structure and ground state.", "In our tests on compounds of Rh, Ir, Pd, Pt or Au with oxygen or a halogen, the gap in r²SCAN was typically 30 to 50% narrower than HSE06's, which may itself be too wide."], "caution": "Some of these results are doubtful; see the notes after them.", "structure": {"cell": {"a": 6.469, "b": 6.528, "c": 8.451}, "sites": [["Na", "4e", 0, 0.25, 0.6178], ["Rh", "4c", 0.25, 0.25, 0.25], ["Zr", "4a", 0, 0, 0], ["O", "8h", 0, 0.0485, 0.2469], ["O", "8i", 0.2067, 0.25, 0.0043]], "relaxed_in": "r²SCAN", "starting_structure": "a calculated one from the Alexandria database"}, "values": {"host_band_gap_eV": 3.08, "stable_charges": [4, 3, 2, 1], "further_charges_may_be_stable": true, "transition_levels": [{"charges": "+4/+3", "above_valence_band_eV": 1.48, "below_conduction_band_eV": 1.6}, {"charges": "+3/+2", "above_valence_band_eV": 1.67, "below_conduction_band_eV": 1.41}, {"charges": "+2/+1", "above_valence_band_eV": null, "below_conduction_band_eV": null}], "formation_energy_with_fermi_level_at_valence_band_top_eV": {"+4": -1.03, "+3": 0.45, "+2": 2.12, "+1": null}, "formation_energy_with_fermi_level_in_mid_gap_eV": 5.07, "growth_for_these_energies": {"favours_the_defect": "most", "chemical_potentials_from_elements_at_0_K_eV": {"Zr": -7.77}, "in_equilibrium_with": ["the phases into which the crystal would decompose, in its place", "elemental Rh", "solid ZrO₂ from the Materials Project", "solid NaRhO₂ from the Materials Project", "solid Na₂ZrO₃ from the Materials Project"]}, "opposite_growth": {"chemical_potentials_from_elements_at_0_K_eV": {"Zr": -9.03}, "in_equilibrium_with": ["the phases into which the crystal would decompose, in its place", "O₂ gas at 1000 K and 1 bar", "solid ZrO₂ from the Materials Project"], "adds_to_formation_energy_eV": 1.25}, "unpaired_electrons": {"+4": 0, "+3": 1, "+2": 0}}, "ground_state": {"method": "r²SCAN", "program": "our DFT code", "energy_above_hull_meV_per_atom": 107, "magnetic_order": "none"}, "notes_on_the_results": {"notes": ["Aligned by the mean electrostatic potential, HSE06's valence-band top lies 1.02 eV below r²SCAN's, and its conduction-band bottom 0.56 eV above r²SCAN's, whose gap is 1.50 eV with the supercell's settings. Unless it is said below, a deep level stays put while those edges move, so its depth changes by that edge's shift.", "The formation energies and levels are from single points in our DFT code with r²SCAN, at the same k-point, on the structures that VASP relaxed: the perfect cell's and the defect's at charges of +4, +3 and +2. The elements' energies are our DFT code's too, as the chemical potentials are. The structures, the spins, the orbitals that decide which states count, the band masses and the relaxation that follows a capture are VASP's. So are r²SCAN's own gap and band edges above, and the energy by which the perfect crystal traps a carrier, which therefore compares only roughly with the energies here.", "The level (+2/+1) isn't settled: at a charge of +1, its electron might trap itself in so polar a crystal, and no distortion that would trap it was calculated. It isn't known whether the defect can turn negative.", "At a charge of +4, it has 6 O at 2.10 to 2.20 Å, and 2 Na atoms have moved 1.8 to 2.0 Å away from it. At a charge of +3, with one unpaired electron and 75% of the atoms' spin on one Rh, it has 6 O at 2.04 to 2.30 Å, and 2 Na atoms have moved 1.6 to 2.0 Å away from it. At a charge of +2, it has 6 O at 2.03 to 2.46 Å, and 2 Na atoms have moved 1.6 to 2.1 Å away from it.", "These energies put the crystal 107 meV per atom above its competing phases of other formulas, so it is taken as level with them, which narrows the chemical potentials' range or fixes them. From its element at 0 K, whatever else that would form, it costs 7.77 eV less.", "No figures are given for its capture of an electron at a charge of +4, since its two charges' structures may be different orientations of the defect.", "At a charge of +4, +3 and +2 at least one starting structure didn't settle, or rearranged the whole cell, and is left out. Where Zr has a partly filled d or f shell, its levels are less sure, since r²SCAN misplaces such a shell.", "These further numbers aren't settled. With a calculated band mass of 0.99 free-electron masses, a hydrogen-like model would bind the electron at a charge of +1 by roughly 0.16 eV.", "Whether a charge more negative than +1 is stable isn't known, since that turns on an energy that this method can't give.", "These numbers aren't settled, and are only for information. With the Fermi level at the valence-band top, the formation energy came out at 5.04 eV or less at a charge of +1 and 8.08 eV or less at 0. A bound isn't a run's energy, but that of the next charge with a weakly bound carrier added.", "O₂ is taken as no richer than at 1000 K and 1 bar, and all else is at 0 K. With the Fermi level less than 0.26 eV above the valence-band top its energy is below zero, so it would form until it had pushed the Fermi level back. No growth is in equilibrium with so unstable a crystal. Its own atoms' chemical potentials are on average 0.11 eV higher than those that are used, and one element's may be many times that, which would shift the formation energies, but not the levels.", "The size correction reaches 2.2 eV, so the energy at a charge of +4 is less sure. The charge +3 is stable by only 0.09 eV, which is within this method's error, so it may not be stable at all. Each charge's spin was chosen at a k-point that splits degenerate levels, and in PBEsol unless another came close there, so a higher one may be the true one. Only its likeliest places were calculated, so a lower one may have been missed. Only the nearest neighbours are listed, so longer bonds may be left out. In such a compound of Rh, HSE06's gap may be too wide as well as too narrow, and the levels' depths err with it. The edges' error also passes into the formation energies of charged states, and of those with a shallow or localised carrier."]}, "run_times": {"this_property": ["Our DFT code, r²SCAN single point (14 atoms, 4×4×4 k-mesh): 6 s on 4 vCPUs (Intel Xeon).", "Our DFT code, HSE06 single point with band energies (14 atoms, 4×4×4 k-mesh, bands at 4 k-points): 80 s on 16 vCPUs (Intel Xeon).", "Our DFT code, r²SCAN single point with band energies (14 atoms, 5×5×5 k-mesh, bands at 4 k-points): 10 s on 4 vCPUs (Intel Xeon).", "Our DFT code, r²SCAN DFPT Γ-point phonons, permittivity and Born charges with their ground state (14 atoms, 96 k-points, further k-points of its own for the field's response): 65 s on 16 vCPUs (Intel Xeon).", "pydefect, finite-size charge corrections, 15 runs: 2 to 4 s each on 4 vCPUs, summing to 35 s.", "Our DFT code, r²SCAN single point, 4 runs (1 k-point): from 51 s (85 atoms, charged cell) to 3.7 min (85 atoms, spin-polarised, charged cell) on 4 vCPUs (Intel Xeon), summing to 6.7 min.", "Its runs, timed or not, include those on the perfect crystal, and any on an element, but not those behind its hull of competing phases."]}}